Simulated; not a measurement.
{"formula": "CaCr2(P2O7)2", "space_group": "P1", "property": "effective masses", "method": {"name": "r²SCAN+U without spin–orbit coupling or phonons, as the bare bands' conductivity masses, averaged over each edge's carriers at 300 K", "program": "The DFT code and BoltzTraP2 26.3.1"}, "notes": ["A carrier's mass is the harmonic mean over directions.", "The distance to the next band is the least at one k-point, among the states within 0.1 eV of the edge.", "The moments are held in their order, which a real crystal may have lost at 300 K. Another order, even of nearly the same energy, can halve or double a heavy mass.", "Values are capped at 50 mₑ. A heavier mass is only rough, and the interpolation's noise can make it far too light.", "These masses can depend strongly on the U, and with the same U two codes differed by a quarter in one of our tests. Real carriers in such a crystal may hop as small polarons, which are left out.", "The remaining notes are on the crystal's structure and ground state.", "In our tests on oxides, the gap in r²SCAN with a U missed measured ones by 0.5 eV on average, and was about as often too wide as too narrow.", "r²SCAN+U can choose the wrong magnetic order, or give one to a crystal that really has none."], "caution": "Some of these results are doubtful; see the notes after them.", "structure": {"cell": {"a": 6.924, "b": 6.311, "c": 6.276, "alpha": 82.14, "beta": 86.53, "gamma": 65.06}, "sites": [["Ca", "1a", 0.1058, -0.0685, 0.0736], ["Cr", "1a", 0.4111, 0.2113, 0.2358], ["Cr", "1a", 0.9873, 0.3667, 0.5239], ["P", "1a", 0.4342, 0.0797, 0.7537], ["P", "1a", 0.5484, 0.6293, 0.2782], ["P", "1a", 0.8425, 0.9439, 0.4922], ["P", "1a", 0.9493, 0.4965, 1.0077], ["O", "1a", -0.0252, 0.6882, 0.4615], ["O", "1a", 0.0169, 0.6866, 0.9353], ["O", "1a", 0.0776, 0.3265, 0.2088], ["O", "1a", 0.3139, 0.2405, 0.5475], ["O", "1a", 0.3566, 0.8961, 0.8263], ["O", "1a", 0.4139, 0.893, 0.2785], ["O", "1a", 0.3924, 0.5334, 0.2212], ["O", "1a", 0.4377, 0.2273, 0.9243], ["O", "1a", 0.6754, 0.9542, 0.6757], ["O", "1a", 0.68, 0.5034, 0.477], ["O", "1a", 0.7095, 0.6041, 0.0812], ["O", "1a", 0.7202, 0.0776, 0.2824], ["O", "1a", 0.9636, 0.3343, 0.842], ["O", "1a", 0.9883, 0.0525, 0.5456]], "relaxed_in": "r²SCAN+U (U = 1 eV on Cr)", "starting_structure": "a calculated one from the Materials Project"}, "values": {"electron_mass_mₑ": 3.1, "electron_masses_by_direction_mₑ": {"along c": 1.0, "at 4° from a": "over 50", "normal to the ac plane": "over 50"}, "electron_density_of_states_mass_mₑ": 6.7, "effective_density_of_conduction_states_at_300_K_per_cm3": 4.3e+20, "distance_to_the_next_conduction_band_of_its_spin_eV": 0.29, "hole_mass_mₑ": 6.8, "hole_masses_by_direction_mₑ": {"at 4° from c": 2.5, "at 7° from a": 27, "normal to the ac plane": "over 50"}, "hole_density_of_states_mass_mₑ": 7.1, "effective_density_of_valence_states_at_300_K_per_cm3": 4.7e+20, "distance_to_the_next_valence_band_of_its_spin_eV": 0.18}, "ground_state": {"method": "r²SCAN+U", "program": "dft", "energy_above_hull_meV_per_atom": 19, "magnetic_order": "antiferromagnetic"}, "notes_on_the_results": {"notes": ["Electrons: 1.03 mₑ along c, 120 at 4° from a and 5200 normal to the ac plane, with a harmonic mean of 3.06. Their density-of-states mass, with all bands and valleys, is 6.66 mₑ. At the edge's own wavevector, the next band of its spin lies 0.37 eV higher. Among the states within 0.1 eV of the edge, that vertical distance falls to about 0.29 eV.", "Holes: 2.50 mₑ at 4° from c, 27.3 at 7° from a and 370 normal to the ac plane, with a harmonic mean of 6.84. Their density-of-states mass, with all bands and valleys, is 7.06 mₑ. At the edge's own wavevector, the next band of its spin lies 0.32 eV lower. Among the states within 0.1 eV of the edge, that vertical distance falls to about 0.18 eV.", "The magnetic cell is twice as large as the crystal's primitive cell. That folds the bands, so the next band can be the same one, brought from another wavevector.", "The remaining notes are on the crystal's structure and ground state.", "The crystal's relaxation moved far from the starting structure."], "on_the_method": {"known_error": "We have no test on magnets or on bands as narrow as its electrons' and holes', whose masses depend strongly on the functional and the U, and whose real carriers often hop as small polarons."}}, "run_times": {"this_property": ["r²SCAN+U single point with band energies, 4 runs (42 atoms, 90 k-points, spin-polarised): from 2.0 min (bands at 61 k-points) to 7.8 min (bands at 320 k-points) on 16 vCPUs (AMD EPYC), summing to 23 min.", "BoltzTraP2, band interpolation and Boltzmann transport (42 atoms, 12 bands, 312 irreducible k-points): 4 s on 4 vCPUs (AMD EPYC).", "Together these used 6.2 vCPU-hours."]}}